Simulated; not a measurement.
{"title": "First ligand exchange, on α-cristobalite SiO₂(101) with 4.9 single silanols per nm²: SiCl₄ binds at O–H and loses Cl as HCl, helped by one pyridine from the gas, which leaves bound to the hydrogen halide", "sort": "first ligand exchange", "process": "Steps of this sort occur in a precursor's half-cycle of atomic layer deposition. These molecules and this surface are one of many combinations that were calculated for comparison, and need not be a working process.", "equation": "O–H* + SiCl₄ + pyridine → O–SiCl₃* + pyridine·HCl", "notation": "A star marks what is bound to the surface. Energies from the gas include the helping molecule's own adsorption.", "surface": "α-cristobalite SiO₂(101) with 4.9 single silanols per nm²", "molecules": ["SiCl₄, silicon tetrachloride", "pyridine"], "series": [{"series": "on α-cristobalite SiO₂(101) with 4.9 single silanols per nm²: MCl₄ binds at O–H and loses Cl as HCl, helped by one pyridine from the gas, which leaves bound to the hydrogen halide", "what_changes": "the central atom M", "here": "Si"}, {"series": "on α-cristobalite SiO₂(101) with 4.9 single silanols per nm²: SiL₄ binds at O–H and loses L as HL, helped by one pyridine from the gas, which leaves bound to the hydrogen halide", "what_changes": "the ligand L", "here": "Cl"}, {"series": "on α-cristobalite SiO₂(101) with 4.9 single silanols per nm²: a precursor of Si binds at O–H and loses Cl as HCl, helped by one pyridine from the gas, which leaves bound to the hydrogen halide", "what_changes": "the rest of the precursor", "here": "SiCl₄"}, {"series": "on α-cristobalite SiO₂(101) with 4.9 single silanols per nm²: SiCl₄ binds at O–H and loses Cl as HCl, with or without a helper, whose own adsorption counts in energies from the gas", "what_changes": "the helping molecule", "here": "one pyridine from the gas, which leaves bound to the hydrogen halide"}], "method": {"slab": "The slab was cut from the bulk crystal, with two sheets of tetrahedra. Its lowest layers are held at the bulk's places, and their cut bonds are capped with H. Its top was annealed with the learned potential PET-MAD-S 1.6, and r²SCAN+rVV10 then chose among several forms. The cell has r²SCAN+rVV10's own lattice constants. For this record DFT relaxed all but the 40 held atoms of the slab's 112 (Si₃₂H₁₆O₆₄), in a periodic cell of 12.86 by 12.86 Å at 99° (1.63 nm²) that is 25 Å high. Any DFT that went into making the slab beforehand, as for its lattice constants, was done in our DFT code, another plane-wave PAW code.", "dft": "Plane-wave PAW DFT in VASP 6.6.1, with a cutoff of 500 eV, the Γ point alone, Gaussian smearing of 0.01 eV and a dipole correction. Each gas is one molecule in a box, at the same cutoff. The PAW datasets are VASP's C_GW_new, Cl_h, H_GW, N_GW_new, O_GW_new and Si, whose projectors are applied in real space on slabs. Structures were converged on r²SCAN+rVV10's own forces, to 0.03 eV/Å unless a doubt says otherwise, by our optimiser, in which a learned potential only chooses the next point. Each energy is then a single point from a fresh start, with its total moment held at a whole number. Where a closed shell on a slab had orbitals that polarise easily, or a narrow gap, a start with opposed moments was tried too, and a triplet if that won, if the gap was narrow or, in r²SCAN+rVV10, if one atom had filled and empty levels close together. A molecule with a small gap was tried at other total moments. Other methods began from r²SCAN+rVV10's moments, and on a slab kept an open shell's total. The lowest state is given, and that search can miss a lower one. The values in HSE06-D3(BJ), rev-vdW-DF2 and RPBE are such single points on r²SCAN+rVV10's structures, and not those methods' own minima or saddles. RPBE has no dispersion term, so can put a state that dispersion binds, as it does a large adsorbed molecule, far too high. Short launches in RPBE start each run, seed its spins, and print the charges of r²SCAN+rVV10's orbitals, which they then hold still. Their energies and forces, of which VASP can warn, aren't used.", "search": "Paths were searched with the potential PET-MAD (PET-MAD-S 1.6, learned from r²SCAN without spin), with D3(BJ) added. From 4 choices of reacting atoms it relaxed 224 poses with the bonds half made, tried to climb from 32 of them to saddles, and drove the bonds from 20 other starts, and found 31 paths, repeats included. A second learned potential made 169 further searches for saddles and relaxed 200 poses of the adsorbed gas. 10 of the lowest paths were then tried in DFT. The record gives one that runs downhill from the gas if there is one, and otherwise the lowest, preferring those without side reactions. Each saddle has a negative curvature in DFT, and was followed down on both sides. A lower path, or another reaction altogether, may exist. Any barrier between the gas and the path's start wasn't searched for in DFT.", "clusters": "A value “on a cluster” is the slab's in HSE06-D3(BJ), plus the named method's less HSE06-D3(BJ)'s on C5H9Cl4NOSi2, which is cut from each structure around the reacting atoms, with H on its 3 cut bonds. A gas is its own cluster. Those runs are PySCF's, all-electron and scalar-relativistic (X2C), with density fitting and no counterpoise correction. The functionals are in x2c-TZVPPall with added diffuse functions, and the VV10 and rVV10 terms are evaluated on densities that were converged without them. Whatever the cluster leaves out, such as most of a molecule's binding by dispersion, stays the hybrid's. As a test of the cut, the change from r²SCAN+rVV10 to HSE06-D3(BJ) in the barrier differs by 0.07 eV between cluster and slab, or 11% of that value. In six other cases, ωB97M-V's values on a cluster lay a mean 0.07 eV (6%) from its values on the whole slab in our DFT code, mostly binding more, and 0.19 eV (25%) for one adsorption.", "zero_point_terms": "They are harmonic, from the vibrations of 19 atoms at and around the reacting bonds, with all the others held. Each is for r²SCAN+rVV10's own states, and needn't suit a method whose value is between others. DFT's are from central differences of 0.03 Å, which soften the turning of an X–H, so that a free H₂'s or HF's reads up to about 200i cm⁻¹. "}, "known_errors": ["This sort of step missed our check against measurements. Against 4 measured apparent activation energies, of silanes with silica's OH and of water with Al–CH₃, with zero-point terms added, r²SCAN+rVV10 was off by 0.27 eV on average (31% of their mean size), and too low in 2. On the same structures the error was 0.26 eV (30%) in HSE06-D3(BJ), 0.28 eV (33%) in rev-vdW-DF2, 0.48 eV (56%) in RPBE. Of 5 differences over 0.3 eV between those cases, r²SCAN+rVV10 had the right sign in 3, and was off by 0.45 eV (55%) on average. One reference was measured in supercritical CO₂, and one is our slope through two measured rates. No barrier of a metal precursor, or on a nitride, was checked. As a rough test of energies, one molecule's ligand exchanges in r²SCAN+rVV10 released this share of a whole cycle's measured heat, which includes the film's condensation: 72% for Al₂O₃. These checks, and any counts of repeated searches, are from calculations in our DFT code, another code. On our DFT code's structures for 81 cases, VASP's barriers and energies differed from that code's by a mean 0.016 eV in r²SCAN+rVV10 (1.4% of their mean size), by 0.009 eV or less in HSE06-D3(BJ) and RPBE (under 1%), and by 0.031 eV in rev-vdW-DF2 (3%). In the 38 quickest of 64 cases that were repeated whole, r²SCAN+rVV10's values differed by a median 0.013 eV (1%). But three of those searches ended with another path or site, and had values up to fourfold, or 1.5 eV, apart.", "In 97 random steps of this kind, searched with one potential, a second search with twice the tries found a path more than 0.1 eV lower, or one with no barrier, in 16, where barriers averaged 0.9 eV. Three slower ones hadn't ended, and neither search can find a mechanism that wasn't among its routes.", "In our DFT code, a finer k-mesh moved barriers and reaction energies by under 0.01 eV on average (under 1%), and by 0.17 eV at most.", "Energies are electronic ones, extrapolated to no smearing, with no zero-point, thermal or entropy terms and no spin–orbit coupling. They hold for this slab and coverage, and the slab's size wasn't varied for this case."], "reacting_bonds": {"site_and_mechanism": "at an OH bonded to one Si, with that group's own hydrogen, with pyridine taking the proton", "bonds_to_form": ["Si113–O105"], "bonds_to_break": ["O105–H109", "Si113–Cl114"], "pairs_that_the_search_drew_together": ["H109–N121", "H109–Cl114"]}, "outcome": "Two saddles were found on the path. The path's largest rise is from the path's end to the products apart.", "values": [{"quantity": "barrier", "definition": "The energy of saddle 1 less that of the adsorbed complex. It's the path's largest rise from a minimum to a later saddle. The path itself starts 0.40 eV above the latter, and no barrier between those two was calculated.", "eV": {"r²SCAN+rVV10": 0.66, "HSE06-D3(BJ)": 0.68, "rev-vdW-DF2": 0.64, "RPBE": 0.86, "ωB97M-V on a cluster": 0.64}, "agreement": "The slab's 3 methods with dispersion span 0.04 eV, or 6% of r²SCAN+rVV10's value.", "zero_point_term_to_add_eV": {"r²SCAN+rVV10": -0.06}}, {"quantity": "saddle's energy from the gas", "definition": "The energy of saddle 1 less that of the reactants apart. It's negative where the saddle lies below the gas's level.", "eV": {"r²SCAN+rVV10": -0.71, "HSE06-D3(BJ)": -0.8, "rev-vdW-DF2": -0.68, "RPBE": 0.91, "ωB97M-V on a cluster": -0.74}, "agreement": "The slab's 3 methods with dispersion agree on the sign, and span 0.12 eV, or 17% of r²SCAN+rVV10's value. RPBE, without dispersion, has the opposite sign to r²SCAN+rVV10.", "zero_point_term_to_add_eV": {"r²SCAN+rVV10": -0.02}}, {"quantity": "reverse barrier", "definition": "The energy of saddle 1 less that of the path's end. It's the largest such rise on the way back from the path's end.", "eV": {"r²SCAN+rVV10": 1.41, "HSE06-D3(BJ)": 1.44, "rev-vdW-DF2": 1.26, "RPBE": 1.37, "ωB97M-V on a cluster": 1.48}, "agreement": "The slab's 3 methods with dispersion span 0.18 eV, or 13% of r²SCAN+rVV10's value.", "zero_point_term_to_add_eV": {"r²SCAN+rVV10": -0.14}}, {"quantity": "largest rise", "definition": "Each method's own largest rise from one state to a later one, between the reactants and the products, among the states that it calculated. In r²SCAN+rVV10 it's from the path's end to the products apart.", "eV": {"r²SCAN+rVV10": 1.27, "HSE06-D3(BJ)": 1.31, "rev-vdW-DF2": 1.17, "RPBE": 0.91, "ωB97M-V on a cluster": 1.39}, "agreement": "The slab's 3 methods with dispersion span 0.14 eV, or 11% of r²SCAN+rVV10's value.", "zero_point_term_to_add_eV": {"r²SCAN+rVV10": -0.17}}, {"quantity": "adsorption energy", "definition": "The energy of the adsorbed complex less that of the reactants apart. It's negative where the gas binds, before it reacts. Only places near the reacting sites were searched.", "eV": {"r²SCAN+rVV10": -1.38, "HSE06-D3(BJ)": -1.47, "rev-vdW-DF2": -1.31, "RPBE": 0.04, "ωB97M-V on a cluster": -1.37}, "agreement": "The slab's 3 methods with dispersion agree on the sign, and span 0.16 eV, or 12% of r²SCAN+rVV10's value. RPBE, without dispersion, has the opposite sign to r²SCAN+rVV10.", "zero_point_term_to_add_eV": {"r²SCAN+rVV10": 0.04}}, {"quantity": "reaction energy", "definition": "The energy of the products apart less that of the reactants apart. It's negative where the step releases energy. The surface after was relaxed from this path's end, and may not be in its lowest form.", "eV": {"r²SCAN+rVV10": -0.86, "HSE06-D3(BJ)": -0.93, "rev-vdW-DF2": -0.77, "RPBE": -0.38, "ωB97M-V on a cluster": -0.83}, "agreement": "The slab's 3 methods with dispersion agree on the sign, and span 0.16 eV, or 19% of r²SCAN+rVV10's value. RPBE, without dispersion, has the same sign as r²SCAN+rVV10.", "zero_point_term_to_add_eV": {"r²SCAN+rVV10": -0.05}}, {"quantity": "reaction energy to the lowest product found", "definition": "The same equation's energy, to the lowest product of a separate search over sites and conformers, which a learned potential proposed and DFT relaxed. No path to that product was calculated. This case's series take this value. Its route or site, before it relaxed: at an OH bonded to one Si, with that group's own hydrogen, with pyridine taking the proton. In it O98 is bonded to Si113 and Si74; Si113 is bonded to O98, Cl114, Cl116 and Cl117.", "eV": {"r²SCAN+rVV10": -1.06, "HSE06-D3(BJ)": -1.12, "rev-vdW-DF2": -0.98, "RPBE": -0.4}, "agreement": "The slab's 3 methods with dispersion agree on the sign, and span 0.14 eV, or 13% of r²SCAN+rVV10's value. RPBE, without dispersion, has the same sign as r²SCAN+rVV10."}, {"quantity": "reaction energy before anything leaves", "definition": "The energy of the path's end less that of the reactants apart.", "eV": {"r²SCAN+rVV10": -2.13, "HSE06-D3(BJ)": -2.24, "rev-vdW-DF2": -1.93, "RPBE": -0.47, "ωB97M-V on a cluster": -2.22}, "agreement": "The slab's 3 methods with dispersion agree on the sign, and span 0.31 eV, or 15% of r²SCAN+rVV10's value. RPBE, without dispersion, has the same sign as r²SCAN+rVV10.", "zero_point_term_to_add_eV": {"r²SCAN+rVV10": 0.12}}, {"quantity": "desorption energy of what leaves", "definition": "The energy of the products apart less that of the path's end. It includes the surface's relaxation afterwards, and no barrier to it was searched for.", "eV": {"r²SCAN+rVV10": 1.27, "HSE06-D3(BJ)": 1.31, "rev-vdW-DF2": 1.17, "RPBE": 0.08, "ωB97M-V on a cluster": 1.39}, "agreement": "The slab's 3 methods with dispersion agree on the sign, and span 0.14 eV, or 11% of r²SCAN+rVV10's value. RPBE, without dispersion, has the same sign as r²SCAN+rVV10.", "zero_point_term_to_add_eV": {"r²SCAN+rVV10": -0.17}}], "rate_constants": {"about": "log₁₀ of rates in s⁻¹ over one saddle at one site, by harmonic transition-state theory. Each takes its method's energies, and r²SCAN+rVV10's quantum vibrations of the atoms that the zero-point terms cover, with those under 50 cm⁻¹ raised to that. The spread is that of the methods with dispersion. It isn't the whole error, since tunnelling, other paths, anharmonic motion and the other atoms' entropy are left out. None is given where a barrier is too low for the theory, or from a molecule that the method binds by under 3kT. They haven't been checked against measurements, and aren't rates of growth or etching.", "tables": [{"of": "From the adsorbed complex over saddle 1. The molecule can desorb instead, so this doesn't rank gases by how readily they react. Another stretch of the step rises by more than this barrier, so the whole step can be slower.", "rates": [{"celsius": 100, "log10_per_second": {"r²SCAN+rVV10": 3.4, "HSE06-D3(BJ)": 3.2, "rev-vdW-DF2": 3.8, "RPBE": null, "ωB97M-V on a cluster": 3.7}, "spread_in_decades": 0.6}, {"celsius": 200, "log10_per_second": {"r²SCAN+rVV10": 5.1, "HSE06-D3(BJ)": 5.0, "rev-vdW-DF2": 5.4, "RPBE": null, "ωB97M-V on a cluster": 5.4}, "spread_in_decades": 0.4}, {"celsius": 300, "log10_per_second": {"r²SCAN+rVV10": 6.3, "HSE06-D3(BJ)": 6.1, "rev-vdW-DF2": 6.5, "RPBE": null, "ωB97M-V on a cluster": 6.5}, "spread_in_decades": 0.4}, {"celsius": 400, "log10_per_second": {"r²SCAN+rVV10": 7.1, "HSE06-D3(BJ)": 7.0, "rev-vdW-DF2": 7.3, "RPBE": null, "ωB97M-V on a cluster": 7.2}, "spread_in_decades": 0.3}]}, {"of": "Backwards from the path's end over saddle 1. The molecule can desorb instead, so this doesn't rank gases by how readily they react.", "rates": [{"celsius": 100, "log10_per_second": {"r²SCAN+rVV10": -4.9, "HSE06-D3(BJ)": -5.3, "rev-vdW-DF2": -2.8, "RPBE": null, "ωB97M-V on a cluster": -5.9}, "spread_in_decades": 3.1}, {"celsius": 200, "log10_per_second": {"r²SCAN+rVV10": -1.2, "HSE06-D3(BJ)": -1.5, "rev-vdW-DF2": 0.4, "RPBE": null, "ωB97M-V on a cluster": -2.0}, "spread_in_decades": 2.4}, {"celsius": 300, "log10_per_second": {"r²SCAN+rVV10": 1.2, "HSE06-D3(BJ)": 0.9, "rev-vdW-DF2": 2.6, "RPBE": null, "ωB97M-V on a cluster": 0.6}, "spread_in_decades": 2.0}, {"celsius": 400, "log10_per_second": {"r²SCAN+rVV10": 2.9, "HSE06-D3(BJ)": 2.7, "rev-vdW-DF2": 4.1, "RPBE": null, "ωB97M-V on a cluster": 2.4}, "spread_in_decades": 1.7}]}]}, "notes": ["Where two minima follow each other on the path, the saddle between them wasn't located. They can differ in conformation or in bonding.", "HSE06-D3(BJ)'s exact exchange is on VASP's coarser grid (PRECFOCK = Fast). "], "states": {"about": "All of these are r²SCAN+rVV10's, unless a key names another method. An atom's number is its place in the cell, and a bonded neighbour is any atom within about 1.3 times the sum of the covalent radii, which at a saddle can be a mere contact. Energies count from the surface before the step, with any arriving gas far away. An imaginary wavenumber is from DFT's curvature along a direction that the optimiser's model gave, so its size is roughly a lower limit. Stiff vibrations are the harmonic ones above 1300 cm⁻¹, of the atoms around the reacting bonds alone. A slab's gap and edges are those of the whole thin slab at its k-points, surface states and underside included, so they aren't the material's own. Where a molecule has no bound empty level, its LUMO is a state of its box. The dipole is the whole cell's, and is positive where its positive end is on top. Bader's charges are from VASP's smooth valence density, in basins that critic2 found, and in tests lay up to 0.23 e from those of our DFT code (about 6% of Si's, and 10% of H's). Bader's charges are left out where their basins were doubtful, and on a slab with covalent bonds between like atoms, where their signs can mislead. Hirshfeld's are on another scale, and are usually several times smaller. ", "in_order": [{"state": "the surface before the step", "is": "a minimum", "lengths_Å": {"O105–H109": 0.96}, "stiff_vibrations_per_cm": [3772], "bonded_neighbours_Å": {"O105": "H109 0.96, Si81 1.63", "H109": "O105 0.96"}, "bader_charges_e": {"O105": -1.47, "H109": 0.68}, "hirshfeld_charges_e": {"O105": -0.28, "H109": 0.16}, "gap_eV": {"r²SCAN+rVV10": 6.71, "HSE06-D3(BJ)": 7.75}, "band_edges_from_the_vacuum_eV": {"r²SCAN+rVV10": {"highest_filled": -8.31, "lowest_empty": -1.59}, "HSE06-D3(BJ)": {"highest_filled": -9.19, "lowest_empty": -1.44}}, "dipole_e_Å": -0.1}, {"state": "the first arriving gas", "is": "a molecule of SiCl₄", "lengths_Å": {"Si113–Cl114": 2.02}, "bonded_neighbours_Å": {"Si113": "Cl115 2.02, Cl117 2.02, Cl116 2.02, Cl114 2.02", "Cl114": "Si113 2.02"}, "bader_charges_e": {"Si113": 2.91, "Cl114": -0.73}, "hirshfeld_charges_e": {"Si113": 0.34, "Cl114": -0.09}, "homo_lumo_gap_eV": {"r²SCAN+rVV10": 7.12, "HSE06-D3(BJ)": 7.92}}, {"state": "the second arriving gas", "is": "a molecule of C₅H₅N", "bonded_neighbours_Å": {"N121": "C120 1.33, C122 1.33"}, "hirshfeld_charges_e": {"N121": -0.17}, "homo_lumo_gap_eV": {"r²SCAN+rVV10": 4.55, "HSE06-D3(BJ)": 5.77}}, {"state": "the adsorbed complex", "is": "a minimum off the path, the lowest that was found with the gas whole, which may lie at another site", "energy_eV": -1.38, "lengths_Å": {"Si113–Cl114": 2.03, "N121–H109": 1.57, "N121–O105": 2.61}, "bonded_neighbours_Å": {"O105": "H109 1.04, Si81 1.61", "H109": "O105 1.04", "Si113": "Cl117 2.01, Cl115 2.02, Cl116 2.03, Cl114 2.03", "Cl114": "Si113 2.03", "N121": "C120 1.34, C122 1.34"}, "hirshfeld_charges_e": {"O105": -0.32, "H109": 0.09, "Si113": 0.35, "Cl114": -0.08, "N121": -0.08}, "gap_eV": {"r²SCAN+rVV10": 5.04, "HSE06-D3(BJ)": 5.85}, "dipole_e_Å": 0.28}, {"state": "the path's start", "is": "a minimum", "energy_eV": -0.98, "lengths_Å": {"Si113–O105": 3.46, "O105–H109": 1.01, "Si113–Cl114": 2.02, "H109–N121": 1.63, "H109–Cl114": 4.01}}, {"state": "saddle 1", "is": "a saddle", "energy_eV": -0.71, "lengths_Å": {"Si113–O105": 2.45, "O105–H109": 1.22, "Si113–Cl114": 2.05, "H109–N121": 1.26, "H109–Cl114": 3.43}, "angles_deg": {"H109–O105–Si113": 110, "Cl114–Si113–O105": 79}, "imaginary_wavenumber_per_cm": 280, "bonded_neighbours_Å": {"O105": "H109 1.22, Si81 1.60", "H109": "O105 1.22, N121 1.26", "Si113": "Cl117 2.03, Cl114 2.05, Cl116 2.06, Cl115 2.09", "Cl114": "Si113 2.05", "N121": "H109 1.26, C120 1.33, C122 1.34"}, "hirshfeld_charges_e": {"O105": -0.34, "H109": 0.08, "Si113": 0.37, "Cl114": -0.06, "N121": -0.04}, "gap_eV": {"r²SCAN+rVV10": 4.68, "HSE06-D3(BJ)": 5.75}, "dipole_e_Å": 0.37}, {"state": "intermediate 1", "is": "a minimum", "energy_eV": -1.59, "lengths_Å": {"Si113–O105": 1.68, "O105–H109": 2.02, "Si113–Cl114": 2.19, "H109–N121": 1.03, "H109–Cl114": 3.38}}, {"state": "intermediate 2", "is": "a minimum", "energy_eV": -1.76, "lengths_Å": {"Si113–O105": 1.63, "O105–H109": 3.16, "Si113–Cl114": 2.31, "H109–N121": 1.04, "H109–Cl114": 2.1}, "bonded_neighbours_Å": {"O105": "Si81 1.61, Si113 1.63", "H109": "N121 1.04", "Cl114": "Si113 2.31", "N121": "H109 1.04, C120 1.34, C122 1.34"}, "bader_charges_e": {"O105": -1.62, "H109": 0.57, "Si113": 2.95, "Cl114": -0.73, "N121": -1.41}, "hirshfeld_charges_e": {"O105": -0.31, "H109": 0.1, "Si113": 0.38, "Cl114": -0.2, "N121": 0.01}, "gap_eV": {"r²SCAN+rVV10": 3.42, "HSE06-D3(BJ)": 4.45}, "dipole_e_Å": 0.04}, {"state": "saddle 2", "is": "a saddle", "energy_eV": -1.72, "lengths_Å": {"Si113–O105": 1.61, "O105–H109": 3.37, "Si113–Cl114": 2.73, "H109–N121": 1.07, "H109–Cl114": 1.95}, "angles_deg": {"H109–O105–Si113": 82, "Cl114–Si113–O105": 79}, "bonded_neighbours_Å": {"O105": "Si113 1.61, Si81 1.62", "H109": "N121 1.07", "Cl114": "none", "N121": "H109 1.07, C120 1.34, C122 1.34"}, "bader_charges_e": {"O105": -1.62, "H109": 0.56, "Si113": 2.96, "Cl114": -0.71, "N121": -1.4}, "hirshfeld_charges_e": {"O105": -0.31, "H109": 0.08, "Si113": 0.4, "Cl114": -0.28, "N121": 0.0}, "gap_eV": {"r²SCAN+rVV10": 3.43, "HSE06-D3(BJ)": 4.44}, "dipole_e_Å": 0.09}, {"state": "the path's end", "is": "a minimum", "energy_eV": -2.13, "lengths_Å": {"Si113–O105": 1.61, "O105–H109": 3.58, "Si113–Cl114": 3.71, "H109–N121": 1.06, "H109–Cl114": 1.97}, "bonded_neighbours_Å": {"O105": "Si113 1.61, Si81 1.64", "H109": "N121 1.06", "Cl114": "none", "N121": "H109 1.06, C120 1.34, C122 1.34"}, "hirshfeld_charges_e": {"O105": -0.3, "H109": 0.09, "Si113": 0.42, "Cl114": -0.33, "N121": 0.0}, "gap_eV": {"r²SCAN+rVV10": 3.31, "HSE06-D3(BJ)": 4.32}, "dipole_e_Å": 0.34}, {"state": "the surface after the step", "is": "a minimum", "lengths_Å": {"Si113–O105": 1.6}, "bonded_neighbours_Å": {"O105": "Si113 1.60, Si81 1.62"}, "bader_charges_e": {"O105": -1.61, "Si113": 3.01}, "hirshfeld_charges_e": {"O105": -0.3, "Si113": 0.42}, "gap_eV": {"r²SCAN+rVV10": 6.51, "HSE06-D3(BJ)": 7.54}, "band_edges_from_the_vacuum_eV": {"r²SCAN+rVV10": {"highest_filled": -8.1, "lowest_empty": -1.59}, "HSE06-D3(BJ)": {"highest_filled": -9.03, "lowest_empty": -1.49}}, "dipole_e_Å": -0.04}, {"state": "the leaving gas", "is": "a molecule of C₅H₆NCl", "lengths_Å": {"H109–N121": 1.42, "H109–Cl114": 1.44}, "bonded_neighbours_Å": {"H109": "Cl114 1.44", "Cl114": "H109 1.44", "N121": "C122 1.33, C120 1.33"}, "hirshfeld_charges_e": {"H109": 0.04, "Cl114": -0.34, "N121": -0.05}, "homo_lumo_gap_eV": {"r²SCAN+rVV10": 3.64, "HSE06-D3(BJ)": 4.7}}]}, "structures": {"about": "Positions in Å of the reacting groups and the atoms that hold them, with the vacuum along +z. The slab is periodic in its plane, so two bonded atoms may be printed a cell apart. The minima and saddles are r²SCAN+rVV10's."}, "run_times": ["search for the step's paths with the learned potential PET-MAD and D3(BJ) (128 atoms): 8,264 s on 16 vCPUs (AMD EPYC).", "first guesses at the step's saddles with the learned potential PET-MAD and D3(BJ) (128 atoms): 538 s on 16 vCPUs (AMD EPYC).", "searches for saddles and their ends with a learned potential, and not DFT, 3 runs (128 atoms): 55 to 311 s each on one shared H100.", "relaxations with a learned potential, and not DFT, 2 runs (115 to 128 atoms): 31 to 56 s each on one shared H100.", "checks of the proposed structures with the learned potential PET-MAD and D3(BJ), 2 runs (128 atoms): 50 to 455 s each on 8 vCPUs (AMD EPYC, Intel Xeon).", "search for the lowest product with the learned potential PET-MAD and D3(BJ) (128 atoms): 734 s on 16 vCPUs (AMD EPYC).", "single points of a molecule or a capped cluster in HSE06-D3(BJ), ωB97M-V, r²SCAN+rVV10, in a triple-zeta basis, in PySCF, 5 runs (5 to 13 atoms): 24 to 76 s each on 8 vCPUs (AMD EPYC, Intel Xeon).", "single points of a molecule or a capped cluster in HSE06-D3(BJ), ωB97M-V, r²SCAN+rVV10, in a triple-zeta basis, in PySCF, 5 runs (22 atoms): 191 to 231 s each on 16 vCPUs (AMD EPYC, Intel Xeon)."]}